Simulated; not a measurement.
{"formula": "Sr2Ca", "space_group": "I4/mmm", "property": "optical response and colour of a metal", "method": {"name": "r²SCAN", "program": "dft", "known_error": "In our tests on 21 metals, its reflectance near 633 nm missed the measured one by 4 percentage points in the median, but by 19 to 28 in copper, TiN and AuAl₂, and in an earlier test by 38 in VN."}, "notes": ["The spectrum is that of independent particles, without local fields or spin–orbit coupling. The free electrons' damping isn't calculated, but taken as 0.1 eV. The transitions between bands are smeared by 0.1 eV, and their lifetimes, which would smooth peaks and dips, are left out.", "A reflectance is a flat surface's at normal incidence, and the colour is that of its mirror reflection in daylight. They and ε are means over polarisations. The film is free-standing and has that mean ε, and the sunlight is AM1.5G. The sphere is far smaller than the wavelength, and a value for a range is a mean over photon energy.", "These are the figures of the magnetic order that is given, and can change much with that order. The plasma energy and colour can be far off if the moments are false.", "The lowest plasmon is taken as the first energy at which ε₁ rises through zero with an ε₂ under 2, or under 5 if that zero is sharp. The strongest peak of energy loss can lie far higher."], "caution": "The crystal's structure or ground state is in some doubt; see the notes after the results.", "values": {"unscreened_plasma_energy_of_free_electrons_eV": 3.37, "polarisation_of_plasmon_and_onset": "none, as they are those of the mean ε", "lowest_plasmon_eV": 4.36, "interband_onset_eV": null, "width_of_clear_window_above_plasmon_eV": 0.09, "reflectance_percent": {"450 nm": 59, "550 nm": 75, "633 nm": 75, "650 nm": 74}, "permittivity_at_633_nm": {"ε1": -9.0, "ε2": 5.0}, "interband_ε2": {"0.5 eV": 52, "0.75 eV": 30, "1 eV": 22, "1.25 eV": 16, "1.5 eV": 11, "2 eV": 4.4, "3 eV": 2.1, "5 eV": 1.9}, "plasmonic_quality_−ε1/ε2_at_633_nm": 1.8, "colour_CIELAB": {"L*": 89, "a*": -4, "b*": 11, "C*": 12}, "sunlight_absorbed_by_an_opaque_piece_percent": 29, "daylight_through_a_10_nm_film_percent": 64, "width_of_hyperbolic_range_eV": 0.0, "absorption_of_a_small_sphere_in_water_um2_per_um3": {"400 to 700 nm": 79, "700 to 1350 nm": 7.0}, "mean_interband_ε2_from_800_to_2500_nm": 24}, "structure": {"cell": {"a": 4.223, "c": 17.523}, "sites": [["Sr", "4e", 0, 0, 0.3393], ["Ca", "2a", 0, 0, 0]], "relaxed_in": "r²SCAN", "starting_structure": "a calculated one from the Alexandria database"}, "ground_state": {"method": "r²SCAN", "program": "dft", "energy_above_hull_meV_per_atom": 26, "magnetic_order": "ferromagnetic", "kind_of_order_is_decided_in_this_method": false}, "notes_on_the_results": {"notes": ["The free electrons' plasma energy is 3.37 eV (3.4 across c and 3.3 along c). With the transitions between bands, the lowest plasmon lies at 4.36 eV, where the mean ε₁ rises through zero and ε₂, with the free electrons' part, is 0.96. By axis, the lowest plasmons are: 4.37 eV across c and 4.35 eV along c.", "Up to 8 eV, the mean ε₂ of the transitions between bands has a local peak of 2.0 at 6.0 eV. It is already over 1 at 0.3 eV, the lowest energy that is looked at, so no onset is given. It stays under 1 from the plasmon up to 4.45 eV, which is a clear window of 0.09 eV, less than the transitions are smeared by.", "Between 0.5 and 5 eV, a small sphere of it in water absorbs with its most prominent peak at 2.61 eV, where its cross-section for each volume is 149 μm² per μm³ and ε is −3.5 + 1.8i. The sphere's plasmon needs ε₁ near −3.5 and a small ε₂.", "From 5.23 eV to 5.46 eV, ε₁ is negative for one polarisation and positive for another, and that is the widest of several such stretches. But to count as hyperbolic it has to be larger in size than ε₂ in both, and no such range is 0.05 eV wide. Within that stretch it comes nearest at 5.36 eV, where ε is −0.12 + 1.7i across c and 0.15 + 2.2i along c.", "The remaining notes are on the crystal's structure and ground state.", "The crystal lies 26 meV per atom above another structure of this formula, one from our own calculations in space group P-3m1.", "The magnetic order is undecided, since no order with opposed spins was tried. DFT often gives a metal weak moments that the real one lacks, so this one's may not be real."]}, "run_times": {"this_property": ["r²SCAN single point with independent-particle optics (3 atoms, 1,600 k-points, 73 bands, k·p interpolation between the k-points, spin-polarised): 95 s on 4 vCPUs (AMD EPYC)."]}}